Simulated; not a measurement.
{"formula": "Tl2HgSiF6", "space_group": "C2/m", "property": "spin–orbit splittings at the band edges", "method": {"name": "r²SCAN with spin–orbit coupling", "program": "dft", "known_error": "In our tests on 11 semiconductors with no atom heavier than tellurium, r²SCAN's split-off energies were typically 5% under the measured ones (in Carrier and Wei, arXiv:cond-mat/0403409), while its gaps are usually too narrow, and its spin splittings have had only one test against measurement (Sakano et al., arXiv:1205.3005)."}, "notes": ["The bands, and so the gap, were made self-consistent with spin–orbit coupling, with no atom moved.", "The crystal has an inversion, which with time reversal keeps every level twofold, so no band's spins are split.", "Coordinates of k are in the reciprocal axes of the conventional cell.", "The remaining notes are on the crystal's structure and ground state.", "Without spin–orbit coupling, the gap in r²SCAN of a halide of Tl or Pb is typically about 10% too narrow.", "With spin–orbit coupling a gap in r²SCAN is usually too narrow, so it needn't be nearer the real one than the gap without."], "values": {"r²SCAN_gap_without_the_coupling_eV": 3.08, "r²SCAN_gap_with_the_coupling_eV": 2.89, "valence_top_at": "Γ", "conduction_bottom_at": "near k = (0.67, 0.29, 0.27)", "valence_spin_splitting_meV": 0, "valence_spin_splitting_coefficient_α_eV_Å": 0, "conduction_spin_splitting_meV": 0, "conduction_spin_splitting_coefficient_α_eV_Å": 0}, "structure": {"cell": {"a": 10.162, "b": 5.511, "c": 7.12, "beta": 114.86}, "sites": [["Tl", "4i", 0.2499, 0, 0.7626], ["Hg", "2a", 0, 0, 0], ["Si", "2d", 0, 0.5, 0.5], ["F", "4i", 0.3697, 0, 0.2539], ["F", "8j", 0.0917, 0.2818, 0.4352]], "relaxed_in": "r²SCAN", "starting_structure": "a calculated one from the Alexandria database"}, "ground_state": {"method": "r²SCAN", "program": "dft", "energy_above_hull_meV_per_atom": 35, "magnetic_order": "none"}, "notes_on_the_results": {"notes": ["Without the coupling, neither edge is a threefold level that lies clear of the other bands, so no split-off energy is given.", "The remaining notes are on the crystal's structure and ground state.", "The crystal's relaxation began in space group P-1 with 10 atoms in the primitive cell, and ended within 0.03 Å of the higher symmetry of space group C2/m."]}, "run_times": {"this_property": ["r²SCAN+SOC single point with band energies (10 atoms, 48 k-points, with a search for the band edges over many further k-points): 8 s on 16 vCPUs (Intel Xeon)."]}}